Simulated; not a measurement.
{"formula": "Ba2TiS4", "space_group": "Pnma", "property": "point defect", "of": {"defect": "La on Ba's site", "site": ["Ba", "4c", 0.0246, 0.25, 0.1734]}, "method": {"name": "HSE06 supercell at one k-point, with the atoms held where r²SCAN+rVV10 left them after a search in PBEsol, and corrected for its size", "program": "VASP 6.6.1, with our DFT code for the band gap and the permittivities, and pydefect 0.10.1 for the correction"}, "notes": ["Charges from +1 to −1 were calculated, in a supercell of 56 atoms whose images lie 11.4 Å apart. There, at one mean-value k-point, away from Γ, VASP relaxed 14 defect structures with PBEsol, and then, with r²SCAN+rVV10, the best at each charge that the defect held. A relaxation stops, often at its first step in the second functional, once it is predicted to gain under 4 meV more in the first or 8 meV in the second, and that gain is counted. One that runs out of steps may have up to 50 meV left. The size correction (after Kumagai and Oba) uses a static permittivity of 12 to 20 by axis. Of two sites it is on the one that is lowest at a charge of +1, by 0.42 eV in PBEsol. Its other charges were started only there, and on another site its levels may differ.", "Where La has a partly filled d or f shell, its levels are less sure, since its structures and spins come from semilocal functionals, and a hybrid too can misplace such a shell.", "Only the nearest neighbours are listed, so longer bonds may be left out.", "The remaining notes are on the crystal's structure and ground state.", "The gap in r²SCAN+rVV10 is typically 20 to 30% too narrow, by our tests."], "caution": "Some of these results are doubtful; see the notes after them.", "structure": {"cell": {"a": 9.083, "b": 6.815, "c": 12.329}, "sites": [["Ba", "4c", 0.0246, 0.25, 0.1734], ["Ba", "4c", 0.367, 0.25, 0.9168], ["Ti", "4c", 0.2721, 0.25, 0.5737], ["S", "4c", 0.0187, 0.25, 0.9067], ["S", "4c", 0.1927, 0.25, 0.4009], ["S", "8d", 0.1672, 0.5096, 0.6503]], "relaxed_in": "r²SCAN+rVV10", "starting_structure": "a measured one from the Crystallography Open Database"}, "values": {"host_band_gap_eV": 2.96, "stable_charges": [1, 0], "further_charges_may_be_stable": true, "transition_levels": [{"charges": "+1/0", "above_valence_band_eV": 2.61, "below_conduction_band_eV": 0.35}]}, "ground_state": {"method": "r²SCAN+rVV10", "program": "our DFT code", "energy_above_hull_meV_per_atom": 0, "magnetic_order": "none"}, "notes_on_the_results": {"notes": ["VASP then ran HSE06 on three of the defect's structures and on the perfect cell, with the atoms held. Those are the states that were stable in r²SCAN or might become so, with any other spin that lay lowest in PBEsol but that neither of the two could hold, and the hybrid hasn't tested any other charge. The valence-band top is the perfect cell's highest level, moved by r²SCAN's step from its k-point to the true top, and the gap of 3.0 eV is HSE06's by our DFT code.", "As the Fermi level rises through the gap, the defect's charge goes from +1 to 0. (+1/0) lies 2.61 eV above the valence-band top and 0.35 eV below the conduction-band bottom. No negative state was found to be stable in the gap (but no starting structure put a second electron into the first one's distortion).", "Counting from the valence-band top, the study from r²SCAN+rVV10's energies, in the same gap, has (+1/0) at 2.48 eV. That study's energy at a charge of 0 isn't plain r²SCAN's, whose self-interaction tends to spread a carrier. The trapped electron's energy is taken from its orbital, as calculated in the same structure without that carrier.", "At a charge of +1, it has 8 S at 2.98 to 3.14 Å and 1 Ti at 3.78 Å, where Ba had 9 S at 3.15 to 3.57 Å and 1 Ti at 3.81 Å (of which 1 S is now 4.12 Å away). At a charge of 0, with one unpaired electron and 78% of the atoms' spin on one Ti, it has 8 S at 2.89 to 3.31 Å and 1 Ti at 3.59 Å, where Ba had 9 S at 3.15 to 3.57 Å and 1 Ti at 3.81 Å (of which 1 S is now 3.89 Å away).", "With self-interaction taken out, the study in r²SCAN traps an electron 0.47 eV from the conduction-band bottom, at a charge of 0. Methods can differ by half an eV or more on such a carrier, even on one structure.", "HSE06 often makes so wide a gap too narrow, by a few tenths of an eV or, in the widest, by over 2 eV, so levels may lie further from one edge or both than is given, and one just inside the true gap may be missed.", "The remaining notes are on the crystal's structure and ground state.", "Learned potentials relaxed some other structures of this formula and put them higher, and DFT didn't calculate them, so one may still be lower."], "on_the_method": {"known_error": "Twenty donors' levels were 0.13 eV from measured ones on average, but the eight deeper than 0.1 eV were 0.3 off and the worst 1.2."}}, "run_times": {"this_property": ["Our DFT code, r²SCAN single point (28 atoms, 18 k-points): 20 s on 4 vCPUs (AMD EPYC).", "Our DFT code, r²SCAN single point (28 atoms, 48 k-points): 13 s on 16 vCPUs (AMD EPYC).", "Our DFT code, r²SCAN single point with band energies, 2 runs (28 atoms, 18 k-points): 13 s (bands at 19 k-points) and 23 s (bands at 44 k-points) on 16 vCPUs (AMD EPYC).", "Our DFT code, HSE06 single point with band energies (28 atoms, 18 k-points, bands at 1 k-point): 3.7 min on 32 vCPUs (AMD EPYC).", "Our DFT code, r²SCAN single point with band energies (28 atoms, 32 k-points, bands at 4 k-points): 14 s on 16 vCPUs (AMD EPYC).", "Our DFT code, r²SCAN DFPT Γ-point phonons, permittivity and Born charges with their ground state (28 atoms, 24 k-points, further k-points of its own for the field's response): 1.8 min on 16 vCPUs (AMD EPYC).", "pydefect, finite-size charge corrections, 25 runs: 2 to 3 s each on 4 vCPUs, summing to 63 s.", "Its runs, timed or not, include those on the perfect crystal, and the semilocal search for the defect's structures."]}}